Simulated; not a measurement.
{"formula": "HfTe2", "space_group": "P6_3mc", "property": "optical response and colour of a metal", "method": {"name": "r²SCAN+rVV10", "program": "dft", "known_error": "In our tests on 21 metals, its reflectance near 633 nm missed the measured one by 4 percentage points in the median, but by 19 to 28 in copper, TiN and AuAl₂, and in an earlier test by 38 in VN."}, "notes": ["The spectrum is that of independent particles, without local fields or spin–orbit coupling. The free electrons' damping isn't calculated, but taken as 0.1 eV. The transitions between bands are smeared by 0.1 eV, and their lifetimes, which would smooth peaks and dips, are left out.", "Local fields would change ε most for light polarised perpendicular to its layers."], "caution": "Some of these results are doubtful; see the notes after them.", "structure": {"cell": {"a": 3.976, "c": 13.743}, "sites": [["Hf", "2b", "1/3", "2/3", 0], ["Te", "2a", 0, 0, 0.1273], ["Te", "2b", "1/3", "2/3", 0.3734]], "relaxed_in": "r²SCAN+rVV10", "starting_structure": "a calculated one from the Open Quantum Materials Database"}, "values": {"unscreened_plasma_energy_of_free_electrons_eV": null, "polarisation_of_plasmon_and_onset": "none, as they are those of the mean ε", "lowest_plasmon_eV": null, "interband_onset_eV": 0.83, "reflectance_percent": {"450 nm": 22, "550 nm": 44, "633 nm": 54, "650 nm": 55}, "permittivity_at_633_nm": {"ε1": -3.0, "ε2": 12}, "dip_in_reflectance": {"wavelength_nm": 440, "reflectance_percent": 22}, "interband_ε2": {"0.5 eV": 0.02, "0.75 eV": 0.15, "1 eV": 6.6, "1.25 eV": 12, "1.5 eV": 28, "2 eV": 11, "3 eV": 4.4, "5 eV": 8.3}, "plasmonic_quality_−ε1/ε2_at_633_nm": 0.25, "colour_CIELAB": {"L*": 72, "a*": 3, "b*": 28, "C*": 28}, "sunlight_absorbed_by_an_opaque_piece_percent": 57, "daylight_through_a_10_nm_film_percent": 45, "width_of_hyperbolic_range_eV": 0.0, "absorption_of_a_small_sphere_in_water_um2_per_um3": {"400 to 700 nm": 19, "700 to 1350 nm": 2.3}, "mean_interband_ε2_from_800_to_2500_nm": 8.9}, "ground_state": {"method": "r²SCAN+rVV10", "program": "dft", "energy_above_hull_meV_per_atom": 7, "magnetic_order": "none"}, "notes_on_the_results": {"notes": ["A reflectance is a flat surface's at normal incidence, and the colour is that of its mirror reflection in daylight. They and ε are means over polarisations. The film is free-standing, and the sunlight is AM1.5G. The sphere is far smaller than the wavelength, and a value for a range is a mean over photon energy. The dip is the lowest clear local minimum from 390 to 750 nm, and its place is only rough.", "The crystal is so anisotropic that the film is calculated from the whole tensor of ε, and not from its mean. The film's value is the daylight that passes through flat grains which are much wider than the wavelength, averaged over all their orientations, for unpolarised light that falls face on. A single crystal 10 nm thick would pass 42 to 49%, depending on its orientation. A film whose grains are far smaller than its thickness would pass 46%, by Bruggeman's effective medium. We haven't tested either model of the grains against a measured film, and grains of a size between them can give a value outside both.", "In this method it is a semimetal, whose few free carriers depend on how the Fermi level is smeared. Their plasma energy comes out about 1.0 eV (1.2 across c and 0.3 along c), which is too rough to count as a value, and the plasmon gets none either.", "Up to 8 eV, the mean ε₂ of the transitions between bands has local peaks of 30 at 1.6 eV and 13 at 4.5 eV. It first reaches 1 at 0.83 eV.", "At 633 nm, by axis, ε is −9.5 + 14i across c and 10 + 7.1i along c. Depending on the polarisation, it reflects 65% across c and 33% along c, a contrast of 31 points by the unrounded values.", "Between 0.5 and 5 eV, a small sphere of it in water absorbs with its most prominent peak at 2.40 eV, where its cross-section for each volume is 33 μm² per μm³ and ε is −1.7 + 5.0i for the polarisation that absorbs most. By 5 eV that cross-section has risen further, to 43. The sphere's plasmon needs ε₁ near −3.5 and a small ε₂.", "From 1.66 eV to 2.52 eV, ε₁ is negative for one polarisation and positive for another, and that is the widest of several such stretches. But to count as hyperbolic it has to be larger in size than ε₂ in both, and no such range is 0.05 eV wide. Within that stretch it comes nearest at 2.04 eV, where ε is −7.7 + 11i across c and 9.4 + 7.0i along c.", "The remaining notes are on the crystal's structure and ground state.", "The crystal lies 7 meV per atom above another structure of this formula, one from the Materials Project in space group P-3m1.", "The ground state's bands, in r²SCAN+rVV10, touch or overlap only slightly, and that functional can close a real gap."]}, "run_times": {"this_property": ["r²SCAN+rVV10 single point with independent-particle optics (6 atoms, 484 k-points, 61 empty bands): 26 min on 4 vCPUs (AMD EPYC)."]}}